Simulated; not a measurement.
{"formula": "AcBr2F", "space_group": "R3m", "property": "refractive index and optical absorption", "method": {"name": "r²SCAN+rVV10 by independent particles, moved to HSE06's gap, without excitons, local fields, phonons or spin–orbit coupling", "program": "dft", "known_error": "In our tests on 54 crystals with direct gaps over 1.2 eV, it missed the refractive index measured below the gap by 3% on average, while Abbe numbers were about a quarter too high, and absorption near the edge was often only half the measured."}, "notes": ["Local fields would lower the index and the absorption most for light polarised perpendicular to its layers. In our tests on four layered semiconductors, that index less the one within the layers was 0.2 to 0.6 too high, so a large birefringence may be half the real one, and a small one many times too small or of the wrong sign.", "The onsets rest on HSE06's gap, which is too narrow in such halides, and leave out excitons, which lower a real edge and so take back part of that error. In our tests on five, that gap lay from 1.5 eV under the measured edge of absorption to 0.3 above it.", "The remaining notes are on the crystal's structure and ground state.", "The gap of a halide in r²SCAN+rVV10 is typically 25 to 35% too narrow, by our tests.", "With spin–orbit coupling a gap in r²SCAN+rVV10 is usually too narrow, so it needn't be nearer the real one than the gap without."], "caution": "Some of these results are doubtful; see the notes after them.", "values": {"refractive_index_at_long_wavelengths": 1.83, "electronic_permittivity": 3.35, "refractive_index_at_589_nm": 1.86, "birefringence_at_long_wavelengths": 0.003, "birefringence_at_589_nm": 0.003, "abbe_number": 38, "onset_of_direct_absorption_at_1_per_μm_eV": 5.78, "onset_above_band_gap_eV": 0.46, "onset_of_direct_absorption_at_10_per_μm_eV": 6.64, "direct_absorption_at_589_nm_per_μm": 0, "efficiency_of_an_ideal_solar_cell_0.5_μm_thick_by_direct_absorption_percent": 0.0}, "structure": {"cell": {"a": 4.359, "c": 20.983}, "sites": [["Ac", "3a", 0, 0, 0], ["Br", "3a", 0, 0, 0.2384], ["Br", "3a", 0, 0, 0.428], ["F", "3a", 0, 0, 0.6665]], "relaxed_in": "r²SCAN+rVV10", "starting_structure": "a calculated one from the Alexandria database"}, "ground_state": {"method": "r²SCAN+rVV10", "program": "dft", "energy_above_hull_meV_per_atom": 14, "magnetic_order": "none"}, "notes_on_the_results": {"notes": ["Every transition is moved up by 0.64 eV, which makes the least direct gap 5.55 eV, as in HSE06. The band gap in HSE06 is 5.33 eV, and without phonons nothing is absorbed between the two.", "The transition across r²SCAN+rVV10's least direct gap, at Γ, is weak: its Kane energy 2|p|²/m is 0.02 eV, as a mean over polarisations (0.00 across c and 0.06 along c). The first transition at that point whose mean Kane energy is 1 eV or more lies 0.34 eV higher.", "Some polarisation reaches 1 per μm at 5.78 eV, and at 5.94 eV all of them do, a spread of 0.16 eV. By axis, it is first reached at 5.78 eV across c and 5.94 eV along c.", "Up to 13 eV, the mean ε₂, smoothed by 0.1 eV, has peaks of 6.9 at 8.0 eV, 7.2 at 8.8 eV and 2.9 at 12.2 eV.", "Spin–orbit coupling, which is left out, narrows the least direct gap by 0.13 eV, and may move the onsets by as much.", "The remaining notes are on the crystal's structure and ground state.", "The crystal's relaxation began in space group Cm with 4 atoms in the primitive cell, and ended within 0.03 Å of the higher symmetry of space group R3m."]}, "run_times": {"this_property": ["HSE06 single point with band energies (4 atoms, 64 k-points, bands at 1 k-point): 11 s on 16 vCPUs (AMD EPYC).", "r²SCAN+rVV10 single point with independent-particle optics, 2 runs (4 atoms, 160 k-points): 19 s (1 k-point for the optics, 24 empty bands) and 2.6 min (34 empty bands, k·p interpolation between the k-points) on 4 vCPUs (AMD EPYC).", "Together these used 15 vCPU-minutes."]}}